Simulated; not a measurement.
{"formula": "NaLuPd6O8", "space_group": "Pm-3", "property": "optical response and colour of a metal", "method": {"name": "r²SCAN", "program": "dft", "known_error": "In our tests on 21 metals, its reflectance near 633 nm missed the measured one by 4 percentage points in the median, but by 19 to 28 in copper, TiN and AuAl₂, and in an earlier test by 38 in VN."}, "notes": ["The spectrum is that of independent particles, without local fields or spin–orbit coupling. The free electrons' damping isn't calculated, but taken as 0.1 eV. The transitions between bands are smeared by 0.1 eV, and their lifetimes, which would smooth peaks and dips, are left out.", "A reflectance is a flat surface's at normal incidence, and the colour is that of its mirror reflection in daylight. They and ε are means over polarisations. The film is free-standing and has that mean ε, and the sunlight is AM1.5G. The sphere is far smaller than the wavelength, and a value for a range is a mean over photon energy. The dip is the lowest clear local minimum from 390 to 750 nm, and its place is only rough."], "caution": "Some of these results are doubtful; see the notes after them.", "values": {"unscreened_plasma_energy_of_free_electrons_eV": null, "lowest_plasmon_eV": null, "interband_onset_eV": null, "reflectance_percent": {"450 nm": 34, "550 nm": 30, "633 nm": 46, "650 nm": 46}, "permittivity_at_633_nm": {"ε1": 1.0, "ε2": 14}, "dip_in_reflectance": {"wavelength_nm": 550, "reflectance_percent": 30}, "interband_ε2": {"0.5 eV": 14, "0.75 eV": 6.9, "1 eV": 6.9, "1.25 eV": 13, "1.5 eV": 11, "2 eV": 12, "3 eV": 9.6, "5 eV": 3.6}, "colour_CIELAB": {"L*": 64, "a*": 11, "b*": 0, "C*": 11}, "sunlight_absorbed_by_an_opaque_piece_percent": 63, "daylight_through_a_10_nm_film_percent": 47, "absorption_of_a_small_sphere_in_water_um2_per_um3": {"400 to 700 nm": 16, "700 to 1350 nm": 4.9}, "mean_interband_ε2_from_800_to_2500_nm": 9.5}, "structure": {"cell": {"a": 5.743}, "sites": [["Na", "1a", 0, 0, 0], ["Lu", "1b", 0.5, 0.5, 0.5], ["Pd", "6f", 0.2501, 0, 0.5], ["O", "8i", 0.2615, 0.2615, 0.2615]], "relaxed_in": "r²SCAN", "starting_structure": "a calculated one from the Materials Project"}, "ground_state": {"method": "r²SCAN", "program": "dft", "energy_above_hull_meV_per_atom": 0, "magnetic_order": "none"}, "notes_on_the_results": {"notes": ["In this method it is a semimetal, whose few free carriers depend on how the Fermi level is smeared. Their plasma energy comes out about 1.0 eV, which is too rough to count as a value, and the plasmon gets none either.", "Up to 8 eV, the mean ε₂ of the transitions between bands has local peaks of 16 at 1.8 eV, 9.7 at 3.1 eV and 5.9 at 6.3 eV. It is already over 1 at 0.3 eV, the lowest energy that is looked at, so no onset is given.", "Between 0.5 and 5 eV, a small sphere of it in water absorbs with its most prominent peak at 4.49 eV, where its cross-section for each volume is 52 μm² per μm³ and ε is 1.1 + 4.1i. The sphere's plasmon needs ε₁ near −3.5 and a small ε₂.", "The remaining notes are on the crystal's structure and ground state.", "The ground state's bands, in r²SCAN, touch or overlap only slightly, and that functional can close a real gap."]}, "run_times": {"this_property": ["r²SCAN single point with independent-particle optics (16 atoms, 432 k-points, 97 empty bands): 25 min on 4 vCPUs (AMD EPYC)."]}}